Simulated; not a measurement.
{"formula": "CoNb3Se6", "space_group": "P6_322", "property": "band gap", "method": {"name": "HSE06, without phonons or spin–orbit coupling", "program": "dft", "known_error": "In our tests HSE06 left no gap in two magnets that are measured to have one of about 1 eV or more."}, "notes": ["The calculation keeps the crystal's symmetry, so it could miss a gap that needs orbitals or charges to order, or atoms to pair.", "The remaining notes are on the crystal's structure and ground state.", "Without a U, r²SCAN can turn an insulating sulfide or selenide with moments into a metal, as r²SCAN did GaV₄S₈ in our tests, though most such metals had no gap in HSE06 either.", "r²SCAN can give a metal moments that are too large, or that the real one lacks, and can choose the wrong order.", "r²SCAN puts the magnetic metals Cr, Fe and Co too low in energy beside many of their compounds, so this crystal's energy above the hull may be too high."], "structure": {"cell": {"a": 6.054, "c": 12.59}, "sites": [["Co", "2c", "1/3", "2/3", 0.25], ["Nb", "2a", 0, 0, 0], ["Nb", "4f", "1/3", "2/3", 0.0005], ["Se", "12i", 0.003, 0.3332, 0.8687]], "relaxed_in": "r²SCAN", "starting_structure": "a calculated one from the Materials Project"}, "values": {"band_gap_eV": 0.0}, "ground_state": {"method": "r²SCAN", "program": "dft", "energy_above_hull_meV_per_atom": 2, "band_gap_eV": 0.0, "magnetic_order": "antiferromagnetic"}, "run_times": {"this_property": ["HSE06 single point with band energies, 2 runs (40 atoms, 4 k-points, bands at 9 k-points, spin-polarised): 17 to 25 min each on 32 vCPUs (AMD EPYC).", "PBEsol+U single point, 4 runs (40 atoms, 4 k-points, spin-polarised): 18 to 42 s each on 4 vCPUs, summing to 2.1 min.", "PBEsol+U search for the lowest filling of the orbitals (40 atoms, 4 k-points, spin-polarised, light settings): 6.8 min on 16 vCPUs (AMD EPYC).", "Together these used 24 vCPU-hours."]}}